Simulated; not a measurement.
{"formula": "YIrZn", "space_group": "P-62m", "property": "orbital make-up of the electronic states", "method": {"name": "r²SCAN, with Löwdin's projections of the states", "program": "our DFT code", "known_error": "In our tests on 61 crystals, our DFT code and VASP agreed within 0.05 eV on a centre and 1 point on a share nine times in ten, but another choice of orbitals often changes a share by 10 to 60% of itself, and typically moves a centre by 0.1 eV, or by 0.3 for an early metal's d and 0.7 for a metal's p."}, "notes": ["Our DFT code projects the states on free atoms' orbitals, made orthogonal by Löwdin's method, and our own script averages over energy, so counts and shares are approximate.", "A shell's centre is the mean energy of the middle 80% of its filled states, over all its element's atoms, and its marks are the means around their 10% and 90% points. Its count includes its share of the bonds, so a formally empty shell has one too.", "In our tests against measurement (in arXiv:1505.05245 and arXiv:2007.11150), r²SCAN put the d states of Zn and Cd 1.6 to 3.2 eV too high.", "Energies are from the Fermi level, and states are counted down to −12 eV, or −17 for Y 4d and Zn 3d. A shell may have gaps between its marks, so its centre is a mean and needn't be a level. Weight in a distant band can pull a mark far out, and the centre too.", "Densities of states are of both spins, and are converged to about 5%, except beside narrow peaks and in dips. Those at the Fermi level are averaged over about 0.1 eV, so beside a steep edge they take in its tail.", "The rest of the states lies in shells that aren't named, such as most elements' outer s, or in no orbital, as between the atoms. Most metals' empty p shells aren't projected on, so their neighbours' counts and shares take in part of that weight.", "The d shell of Y is wide enough to take in part of the neighbours' states, so its weight in the filled states and at the Fermi level can be too high.", "These states are calculated without spin–orbit coupling, which would split Ir 5d."], "caution": "The crystal's structure or ground state is in some doubt; see the notes after the results.", "values": {"filled_shells": {"Y 4d": {"electrons_per_atom": 2.2, "centre_eV": -2.86, "lower_mark_eV": -5.4, "upper_mark_eV": -0.7}, "Ir 5d": {"electrons_per_atom": 8.4, "centre_eV": -2.45, "lower_mark_eV": -3.9, "upper_mark_eV": -1.4}, "Zn 3d": {"electrons_per_atom": 10.0, "centre_eV": -7.22, "lower_mark_eV": -7.4, "upper_mark_eV": -7.0}}, "states_at_the_fermi_level_per_eV_per_atom": 0.44, "mean_states_per_eV_per_atom_in_ranges_from_the_fermi_level": {"−1.5 to 0 eV": 0.42, "−0.3 to 0 eV": 0.33, "0 to 0.3 eV": 0.57, "0 to 1.5 eV": 0.63}, "shares_at_the_fermi_level_percent": {"Y 4d": 39, "Ir 5d": 24, "Zn 3d": 1, "the rest": 36}, "states_at_the_fermi_level_per_eV_per_atom_of_its_element": {"Y 4d": 0.52, "Ir 5d": 0.32, "Zn 3d": 0.01}}, "structure": {"cell": {"a": 7.068, "c": 3.928}, "sites": [["Y", "3f", 0.4074, 0, 0], ["Ir", "1a", 0, 0, 0], ["Ir", "2d", "1/3", "2/3", 0.5], ["Zn", "3g", 0.7555, 0, 0.5]], "relaxed_in": "r²SCAN", "starting_structure": "a calculated one from the Open Quantum Materials Database"}, "ground_state": {"method": "r²SCAN", "program": "our DFT code", "energy_above_hull_meV_per_atom": 20, "magnetic_order": "none"}, "notes_on_the_results": {"notes": ["Within 1.5 eV of the Fermi level the density of states, per eV and atom and averaged over about 0.1 eV, is highest (0.83) at −1.05 eV. It stays above half of that from −1.23 to −0.83 eV. Within 1.5 eV of the Fermi level it is lowest (0.26) at −1.35 eV.", "The remaining notes are on the crystal's structure and ground state.", "The crystal lies 20 meV per atom above another structure of this formula, one built by analogy with a form of YRhZn, in space group Pnma."]}, "run_times": {"this_property": ["Our DFT code, r²SCAN single point with density of states (9 atoms, 324 k-points, 2,057-point k-mesh for the density of states): 44 s on 16 vCPUs (Intel Xeon)."]}}